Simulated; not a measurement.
{"formula": "Mg5Pt2AgIn2", "space_group": "P4/mbm", "property": "orbital make-up of the electronic states", "method": {"name": "r²SCAN, with Löwdin's projections of the states", "program": "our DFT code", "known_error": "In our tests on 61 crystals, our DFT code and VASP agreed within 0.05 eV on a centre and 1 point on a share nine times in ten, but another choice of orbitals often changes a share by 10 to 60% of itself, and typically moves a centre by 0.1 eV, or by 0.3 for an early metal's d and 0.7 for a metal's p."}, "notes": ["Our DFT code projects the states on free atoms' orbitals, made orthogonal by Löwdin's method, and our own script averages over energy, so counts and shares are approximate.", "A shell's centre is the mean energy of the middle 80% of its filled states, over all its element's atoms, and its marks are the means around their 10% and 90% points. Its count includes its share of the bonds, so a formally empty shell has one too.", "Energies are from the Fermi level, and states are counted down to −12 eV, or −17 for In 5s and In 5p. A shell may have gaps between its marks, so its centre is a mean and needn't be a level. Weight in a distant band can pull a mark far out, and the centre too.", "Densities of states are of both spins, and are converged to about 5%, except beside narrow peaks and in dips. Those at the Fermi level are averaged over about 0.1 eV, so beside a steep edge they take in its tail.", "These states are calculated without spin–orbit coupling, which would split In 5p and Pt 5d."], "caution": "Some of these results are doubtful; see the notes after them.", "values": {"filled_shells": {"Pt 5d": {"electrons_per_atom": 9.4, "centre_eV": -3.63, "lower_mark_eV": -4.7, "upper_mark_eV": -2.3}, "Ag 4d": {"electrons_per_atom": 9.9, "centre_eV": -5.33, "lower_mark_eV": -5.7, "upper_mark_eV": -4.7}, "In 5s": {"electrons_per_atom": 1.5, "centre_eV": -5.75, "lower_mark_eV": -8.1, "upper_mark_eV": -1.5}, "In 5p": {"electrons_per_atom": 2.9, "centre_eV": -3.02, "lower_mark_eV": -6.1, "upper_mark_eV": -0.5}}, "states_at_the_fermi_level_per_eV_per_atom": 0.35, "mean_states_per_eV_per_atom_in_ranges_from_the_fermi_level": {"−1.5 to 0 eV": 0.32, "−0.3 to 0 eV": 0.32, "0 to 0.3 eV": 0.36, "0 to 1.5 eV": 0.35}, "shares_at_the_fermi_level_percent": {"In 5p": 31, "Pt 5d": 12, "In 5s": 7, "Ag 4d": 1, "the rest": 49}, "states_at_the_fermi_level_per_eV_per_atom_of_its_element": {"Pt 5d": 0.21, "Ag 4d": 0.026, "In 5s": 0.12, "In 5p": 0.55}}, "structure": {"cell": {"a": 9.868, "c": 4.026}, "sites": [["Mg", "2c", 0, 0.5, 0.5], ["Mg", "8j", 0.0782, 0.2028, 0.5], ["Pt", "4g", 0.3707, 0.8707, 0], ["Ag", "2a", 0, 0, 0], ["In", "4g", 0.1671, 0.6671, 0]], "relaxed_in": "r²SCAN", "starting_structure": "a calculated one from the Alexandria database"}, "ground_state": {"method": "r²SCAN", "program": "our DFT code", "energy_above_hull_meV_per_atom": 133, "magnetic_order": "none"}, "notes_on_the_results": {"notes": ["Within 1.5 eV of the Fermi level the density of states, per eV and atom and averaged over about 0.1 eV, is highest (0.39) at +1.05 eV. Within 1.5 eV of the Fermi level it is lowest (0.30) at −0.50 eV.", "The rest of the states lies in shells that aren't named, such as most elements' outer s, or in no orbital, as between the atoms. At the Fermi level it is so large that the named shells are a poor description. Most metals' empty p shells aren't projected on, so their neighbours' counts and shares take in part of that weight."]}, "run_times": {"this_property": ["Our DFT code, r²SCAN single point with density of states (20 atoms, 144 k-points, 784-point k-mesh for the density of states): 55 s on 16 vCPUs (Intel Xeon)."]}}